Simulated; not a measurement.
{"formula": "Y2O3", "space_group": "Ia-3", "property": "point defect", "of": {"defect": "Zn on Y's site", "site": ["Y", "24d", 0.2826, 0, 0.25]}, "method": {"name": "HSE06 supercell at one k-point, with the atoms relaxed from where r²SCAN left them after a search in PBEsol, and corrected for its size, with r²SCAN's changes of energy in a larger supercell of 160 atoms", "program": "VASP 6.6.1, with our DFT code for the band gap and the permittivities, and pydefect 0.10.1 for the correction", "known_error": "Only two deep acceptors' levels were checked, which were 0.06 and 0.13 eV deeper than measured; it binds localised holes less deeply than our study in r²SCAN, by up to 2 eV in the widest gaps; those tests had no larger supercell and no relaxation in the hybrid. This method failed a later check on impurities of many sorts, though it would have passed without the cases in Ge. It missed 11 of 52 measured levels, and we allowed at most a fifth. With each missed one put at a band edge, it was off by 17% of the gap on average, and a guess of mid-gap by 24%. That leaves out 54 more, which it hadn't settled or hadn't been run for. Of the 33 in hosts other than Ge it missed 2, and was off by 9%, against that guess's 24%."}, "notes": ["The remaining notes are on the crystal's structure and ground state.", "The gap in r²SCAN is typically 20 to 30% too narrow, by our tests."], "caution": "Some of these results are doubtful; see the notes after them.", "structure": {"cell": {"a": 10.61}, "sites": [["Y", "8a", 0, 0, 0], ["Y", "24d", 0.2826, 0, 0.25], ["O", "48e", 0.0983, 0.1408, 0.6299]], "relaxed_in": "r²SCAN", "starting_structure": "a measured one from the Crystallography Open Database"}, "values": {"host_band_gap_eV": 5.65, "stable_charges": [3, 2, 1, -1], "further_charges_may_be_stable": true, "transition_levels": [{"charges": "+3/+2", "above_valence_band_eV": 0.39, "below_conduction_band_eV": 5.27}, {"charges": "+2/+1", "above_valence_band_eV": 0.6, "below_conduction_band_eV": 5.05}, {"charges": "+1/-1", "above_valence_band_eV": 1.15, "below_conduction_band_eV": 4.5}]}, "ground_state": {"method": "r²SCAN", "program": "our DFT code", "energy_above_hull_meV_per_atom": 0, "magnetic_order": "none"}, "notes_on_the_results": {"notes": ["Charges from +3 to −1 were calculated, in a supercell of 80 atoms whose images lie 10.6 Å apart. There, at one mean-value k-point, away from Γ, VASP relaxed 50 defect structures with PBEsol, and then, with r²SCAN, the best at each charge that the defect held. A relaxation stops, often at its first step in the second functional, once it is predicted to gain under 4 meV more in the first or 8 meV in the second, and that gain is counted. One that runs out of steps may have up to 50 meV left. The size correction (after Kumagai and Oba) uses a static permittivity of 12.8. Each of two sites of Y had its own search through the charges. The numbers here are for the site Y2, on which the defect costs least in r²SCAN, to within 0.05 eV, at a charge of 0.", "VASP then relaxed the perfect cell and six of the defect's structures in HSE06, on the same lattice. The perfect cell's atoms moved by up to 0.01 Å, which gained 0.01 eV, and the defect's structures were given the same moves beforehand. The valence-band top is the perfect cell's highest level, moved by r²SCAN's step from its k-point to the true top, and the gap of 5.7 eV is HSE06's by our DFT code.", "With r²SCAN, VASP also relaxed the states that are stable or nearly so in a larger supercell, of 160 atoms whose images lie 15.0 Å apart, and corrected them likewise. That changed their energies by +0.15 eV at +3, +0.02 eV at +1, −0.01 eV at 0 and +0.01 eV at −1. HSE06 wasn't run in that cell, and its energies at those charges are given the same changes.", "As the Fermi level rises through the gap, the defect's charge goes from +3 to +2, then +1, then −1. (+3/+2) lies 0.39 eV above the valence-band top and 5.27 eV below the conduction-band bottom. (+2/+1) lies 0.60 eV above the valence-band top and 5.05 eV below the conduction-band bottom. (+1/−1) lies 1.15 eV above the valence-band top and 4.50 eV below the conduction-band bottom. It takes more than one electron at once, but there the charge 0 lies 0.07 eV higher, so near that a negative U isn't shown.", "Counting from the valence-band top, the study from r²SCAN's energies, in the same gap, has (+3/0) unsettled at 0.66 eV; (0/−1) at 1.43 eV. That study's energy at a charge of 0 isn't plain r²SCAN's, whose self-interaction tends to spread a carrier. The trapped hole's energy is taken from its orbital, as calculated in the same structure without that carrier.", "At a charge of −1, it has 4 O at 2.07 to 2.28 Å, where Y had 6 O at 2.25 to 2.33 Å (of which 2 O are now 2.61 to 2.64 Å away). At a charge of +1, it has 4 O at 1.97 to 2.04 Å, where Y had 6 O at 2.25 to 2.33 Å (of which 2 O are now 2.68 to 2.80 Å away), and lies 0.6 Å off the site, and one O atom has moved 1.4 Å off its site, and two O have formed a bond of 1.51 Å. At a charge of +2, with one unpaired electron and 74% of the atoms' spin on one O, it has 4 O at 1.97 to 2.03 Å, where Y had 6 O at 2.25 to 2.33 Å (of which 2 O are now 2.63 to 2.88 Å away), and lies 0.6 Å off the site, and one O atom has moved 1.4 Å towards the defect's site, and two O have formed a bond of 1.48 Å. At a charge of +3, with two unpaired electrons and 86% of the atoms' spin on six O, it has 4 O at 1.95 to 2.00 Å, where Y had 6 O at 2.25 to 2.33 Å (of which 2 O are now 2.63 Å away), and lies 0.7 Å off the site, and 2 O atoms have moved 0.9 Å off their sites, and two O have formed a bond of 1.33 Å.", "The defect's own relaxation in HSE06 gained 0.11 eV at +3, 0.16 eV at +2, 0.03 eV at +1, 0.02 eV at 0 and 0.00 eV at −1. With self-interaction taken out, the study in r²SCAN traps a hole 1.43 eV from the valence-band top, at a charge of 0. Methods can differ by half an eV or more on such a carrier, even on one structure.", "The following capture's numbers are only for information, and aren't settled, since one of its two states isn't counted as stable. At a charge of 0 the defect can capture an electron from the conduction-band bottom, which frees 4.57 eV. The atoms then move, by 2.7 amu^½ Å in mass-weighted distance, and give 1.28 eV to phonons, so the emission peaks at 3.30 eV. Of that relaxation, 0.33 eV is the correction for the cell's size, mostly for the ions' polarisation beyond it. The motion and its forces are only those within the cell. By the forces that set off that motion, the phonons' mean energy is 48 meV, and so the Huang–Rhys factor is 27. That makes the band 0.58 eV wide at half its height in the cold, and 0.68 eV at 300 K. The two states' parabolas cross 2.1 eV up, which is the classical barrier to capture without light. Any error in HSE06's gap passes into these energies. This capture is at the level (0/−1), 1.08 eV above the valence-band top and 4.57 eV below the conduction-band bottom. That isn't among the levels above, since the state at a charge of 0 misses being stable by 0.07 eV where it comes nearest. In that state, with one unpaired electron and 73% of the atoms' spin on one O, it has 4 O at 2.01 to 2.21 Å, where Y had 6 O at 2.25 to 2.33 Å (of which 2 O are now 2.57 to 2.83 Å away).", "The levels on the other site are only for information, and are from r²SCAN's energies in the first supercell, counted from HSE06's valence-band top. On Y1 it costs as much in mid-gap, and has (+1/0) unsettled at 0.80 eV; (0/−1) at 1.25 eV.", "No charge more negative than −1 was calculated, so any level at which this Zn takes electrons into its own s shell is missing. Each charge's spin was chosen at a k-point that splits degenerate levels, and in PBEsol unless another came close there, so a higher one may be the true one. This Zn has no valence electron left to give once the defect's charge is −1, so at +1 the further holes are on the host's atoms. Only the nearest neighbours are listed, so longer bonds may be left out. An element's sites are numbered in the order in which the structure lists them.", "The charge +2 is stable by only 0.10 eV, which is within this method's error, so it may not be stable at all. The larger supercell lowers the level (+3/+2) by 0.15 eV, or 3% of the gap. That move may be false, since the charge +2 wasn't run there and got no change. HSE06 often makes so wide a gap too narrow, by a few tenths of an eV or, in the widest, by over 2 eV, so levels may lie further from one edge or both than is given, and one just inside the true gap may be missed.", "This defect has no settled list of stable charges in r²SCAN, so the functionals aren't compared on those, or on whether it has donor or acceptor levels. No level has a value in two of them. These results aren't independent: the hybrid starts from r²SCAN's structures and spins and tries no other charge, and r²SCAN takes HSE06's band edges. The defect wasn't calculated in DD-RSH-CAM.", "Across a series of dopants on Y's site in this crystal, r²SCAN, HSE06 and DD-RSH-CAM mostly agree on the trend of the levels that all three give as values. Among 10 dopants, 11 pairs of those levels have the same charges and lie at least 5% of the gap apart in some functional, and all three put 9 of these pairs in the same order. That leaves out any level that one of them doesn't settle, on which they may agree less. On whether a dopant can turn positive, negative, both or neither anywhere in the gap, they agree for 6 of the 8 whose stable charges all three give.", "The remaining notes are on the crystal's structure and ground state.", "Only estimates put some other structures of this formula higher, so one may still be lower. They rest partly on a stored DFT result in ABINIT's r²SCAN, shifted by a fit to the scale of our DFT code's r²SCAN, and partly on structures that a learned potential relaxed, and DFT didn't."]}, "run_times": {"this_property": ["Our DFT code, r²SCAN single point (40 atoms, 3×3×3 k-mesh): 11 s on 4 vCPUs (Intel Xeon 6975P-C).", "Our DFT code, HSE06 single point with band energies (40 atoms, 2×2×2 k-mesh, bands at 2 k-points): 1.7 min on 16 vCPUs (AMD EPYC).", "Our DFT code, r²SCAN single point with band energies (40 atoms, 32 k-points, bands at 4 k-points): 79 s on 4 vCPUs (AMD EPYC 7R43).", "Our DFT code, r²SCAN DFPT Γ-point phonons, permittivity and Born charges with their ground state (40 atoms, 3×3×3 k-mesh, further k-points of its own for the field's response): 6 s on one H100 GPU.", "pydefect, finite-size charge corrections, 79 runs: 2 to 6 s each on 4 vCPUs, summing to 3.3 min.", "Its runs, timed or not, include those on the perfect crystal, and the semilocal search for the defect's structures."]}}